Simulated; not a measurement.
{"formula": "C20H32MnN6O12", "space_group": "P-1", "property": "refractive index and optical absorption", "method": {"name": "r²SCAN+rVV10 by independent particles, moved to HSE06's gap, without excitons, local fields, phonons or spin–orbit coupling", "program": "dft", "known_error": "We have no test on magnets, and in our tests on 54 other crystals with direct gaps over 1.2 eV, it missed the refractive index measured below the gap by 3% on average."}, "notes": ["In a magnet one shift for all transitions is crude, and those within an ion's own shell, which colour many such crystals, are missing.", "The onsets share the error of HSE06's gap. In our tests on eight chalcogenides of divalent manganese, HSE06 missed the measured gap by 0.3 eV on average, and was about 1 eV too narrow in the one oxide.", "Coordinates of k are in the reciprocal axes of the conventional cell.", "The remaining notes are on the crystal's structure and ground state.", "Without a U, the gap in r²SCAN+rVV10 of a compound with moments on an open d shell can be several times too narrow.", "r²SCAN+rVV10 can choose the wrong magnetic order, or give one to a crystal that really has none."], "caution": "The crystal's structure or ground state is in some doubt; see the notes after the results.", "values": {"refractive_index_at_long_wavelengths": 1.62, "electronic_permittivity": 2.61, "refractive_index_at_589_nm": 1.64, "refractive_index_at_589_nm_by_polarisation": {"at 22° from a": 1.47, "at 50° from b": 1.66, "at 45° from c": 1.77}, "birefringence_at_long_wavelengths": 0.276, "birefringence_at_589_nm": 0.3, "abbe_number": 41, "onset_of_direct_absorption_at_1_per_μm_eV": 5.03, "onset_above_band_gap_eV": 1.53, "onset_of_direct_absorption_at_10_per_μm_eV": 5.19, "direct_absorption_at_589_nm_per_μm": 0, "efficiency_of_an_ideal_solar_cell_0.5_μm_thick_by_direct_absorption_percent": 0.1}, "structure": {"cell": {"a": 6.835, "b": 8.919, "c": 11.841, "alpha": 67.41, "beta": 80.04, "gamma": 72.45}, "sites": [["N", "2i", 0.1878, 0.8273, 0.9043], ["N", "2i", 0.2199, 0.5594, 0.4952], ["N", "2i", 0.3686, 0.6665, 0.8008], ["H", "2i", 0.0616, 0.2742, 0.482], ["H", "2i", 0.0909, 0.3932, 0.6481], ["H", "2i", 0.1026, 0.8104, 0.3893], ["H", "2i", 0.1599, 0.7738, 0.5404], ["H", "2i", 0.1938, 0.3895, 0.1224], ["H", "2i", 0.2376, 0.086, 0.7164], ["H", "2i", 0.3046, 0.0858, 0.0707], ["H", "2i", 0.2595, 0.483, 0.6815], ["H", "2i", 0.3604, 0.3246, 0.6157], ["H", "2i", 0.2947, 0.6305, 0.3105], ["H", "2i", 0.2512, 0.9816, 0.6147], ["H", "2i", 0.3807, 0.8849, 0.0973], ["H", "2i", 0.3659, 0.1354, 0.3645], ["H", "2i", 0.3794, 0.0164, 0.2718], ["H", "2i", 0.4441, 0.9129, 0.4268], ["H", "2i", 0.4589, 0.6326, 0.7289], ["Mn", "1a", 0, 0, 0], ["C", "2i", 0.098, 0.6263, 0.099], ["C", "2i", 0.0978, 0.7273, 0.4849], ["C", "2i", 0.1976, 0.6626, 0.9753], ["C", "2i", 0.2333, 0.4322, 0.617], ["C", "2i", 0.3139, 0.523, 0.3972], ["C", "2i", 0.2925, 0.8259, 0.7993], ["C", "2i", 0.3112, 0.56, 0.9113], ["C", "2i", 0.3224, 0.9759, 0.6928], ["C", "2i", 0.3699, 0.3756, 0.9432], ["C", "2i", 0.4519, 0.0226, 0.3444], ["O", "2i", 0.0038, 0.7441, 0.1346], ["O", "2i", 0.1114, 0.4703, 0.1696], ["O", "2i", 0.2614, 0.9837, 0.0865], ["O", "2i", 0.3071, 0.2894, 0.0498], ["O", "2i", 0.4173, 0.3803, 0.4012], ["O", "2i", 0.4751, 0.3175, 0.8655]], "relaxed_in": "r²SCAN+rVV10", "starting_structure": "a measured one from the Crystallography Open Database"}, "ground_state": {"method": "r²SCAN+rVV10", "program": "dft", "energy_above_hull_meV_per_atom": 133, "magnetic_order": "ferromagnetic", "kind_of_order_is_decided_in_this_method": false}, "notes_on_the_results": {"notes": ["Every transition is moved up by 1.75 eV, which makes the least direct gap 3.56 eV, as in HSE06. The band gap in HSE06 is 3.51 eV, and without phonons nothing is absorbed between the two.", "The transition across r²SCAN+rVV10's least direct gap, at a point near k = (0.03, 0.27, 0.18), is forbidden or nearly so: its Kane energy 2|p|²/m is under 0.01 eV. The first transition at that point whose mean Kane energy is 1 eV or more lies 1.87 eV higher.", "Direct absorption that is under 1 per μm, but can still matter in a thick piece, begins at the least direct gap of 3.56 eV.", "Some polarisation reaches 1 per μm at 5.00 eV, and each has done so by 5.47 eV. But they don't all reach it at once until 6.51 eV.", "Up to 11 eV, the mean ε₂, smoothed by 0.1 eV, has peaks of 1.5 at 5.4 eV, 1.7 at 5.9 eV, 3.4 at 7.3 eV and 1.3 at 9.8 eV.", "The remaining notes are on the crystal's structure and ground state.", "Its volume ends 9% smaller and its cell's a ends 7% shorter than in the measured structure from which it began. The calculation leaves out thermal and zero-point expansion.", "The magnetic order is undecided, since the lowest states are too close to rank with confidence."]}, "run_times": {"this_property": ["HSE06 single point with band energies (71 atoms, 18 k-points, bands at 8 k-points, spin-polarised): 1.9 min on 32 vCPUs (Intel Xeon).", "r²SCAN+rVV10 single point with independent-particle optics (71 atoms, 72 k-points, 283 bands, k·p interpolation between the k-points, spin-polarised): 3.5 min on 16 vCPUs (AMD EPYC).", "r²SCAN+rVV10 single point with independent-particle optics (71 atoms, 72 k-points, 1 k-point for the optics, 95 empty bands, spin-polarised): 1.9 min on 16 vCPUs (AMD EPYC).", "Together these used 2.5 vCPU-hours."]}}